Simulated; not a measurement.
{"defect": "Y in place of Hf", "place": "2.7 Å from the electrode's outer plane at interface 1", "stack": "amorphous HfO₂ between Ru(0001) electrodes", "series": ["Y in place of the oxide's cation, in a stack of amorphous HfO₂ between Ru(0001) electrodes, by its depth", "Impurities in place of the oxide's cation at interface 1, in a stack of amorphous HfO₂ between Ru(0001) electrodes, by the element", "Y in place of the oxide's cation at the interface, for amorphous HfO₂ between electrodes, by the electrode"], "model": "The clean cell has 204 atoms and an area of 95 Å², with sides of 9.8 and 9.8 Å. It repeats the electrode and the oxide with no vacuum, so it's a shorted capacitor with two interfaces, whose outer planes of metal are 19.0 Å apart. The electrode is 5 atomic planes of hcp Ru(0001). It has r²SCAN's lattice. The oxide has its exact formula, with no further oxygen for the electrode. So thin a glass lies partly in layers along the electrodes. The learned potential PET-MAD melted the oxide and cooled it over 19 ps to its bulk's density, with springs that kept the electrode whole and the layers from mixing. r²SCAN took the lowest of 2 such stacks, tried 14 local disturbances on it (none of the last round lowered it by over 0.06 eV), and relaxed its atoms and period. It is one model, and a real interface has many structures. A barrier comes from a straight line through the oxide's inner potentials, extended towards the metal, though in a glass they can bend. ", "method": "Plane-wave PAW DFT, with waves that fade out about a cutoff of 510 eV and end at 561, a shifted 2×2×1 k-mesh and 0.2 eV of Gaussian smearing, extrapolated to none. The meta-GGA r²SCAN relaxed all the atoms. The screened hybrid HSE06, the meta-GGA LAK and the GGA PBEsol are single points on its structures. Each functional's last run had a search for lower electronic states, and a free spin unless a note says otherwise. A hybrid gives the oxide the widest gap of these, and is the least suited to the metal. The learned potential PET-MAD relaxed 11 starts at this site. r²SCAN relaxed 3 of the resulting forms. Before r²SCAN's lowest form was chosen, another learned potential relaxed 64 distortions of the best so far, and r²SCAN relaxed 2 of the new forms that it gave. The lattice is the clean stack's. Every formation energy includes r²SCAN's step to a 4×4×1 mesh, which is −0.02 eV. The oxide's band edges are its bulk's in the same functional, lined up by the potential at its inner atoms. A glass's lie in the tails of its bands. The cell is neutral, so any charge on the defect comes from the electrodes, whose Fermi level sets it. Every value is for this cell's 10.5 × 10¹³ defects per cm², with no correction to a lone defect. Inside the oxide that density favours smaller charges, lowers a positive defect's levels and raises a negative one's. No value has vibrations or temperature.", "known_errors": "Against 10 measured barriers for electrons, in stacks with stoichiometric interfaces, HSE06 was 1.34 eV off on average (42% of their size), mostly too low. That failed our check, as it did no better between like cases than predicting no change. Against 8 measured barriers for electrons, in stacks with oxidised interfaces, HSE06 was 0.80 eV off on average (25% of their size), mostly too low. That failed our check, as it did no better between like cases than predicting no change. A defect's shift of the barrier had the measured sign in 9 of 9 cases in HSE06, as a median over sites, though 7 of those medians were under 0.1 eV. No formation energy or size of a shift was checked. Where this model's barriers differ from a real gate's, a defect inside the oxide can take another charge there, and its energy differs by about its charge times that. In r²SCAN, doubling the cell's area (at one k-point) lowered the formation energies of charged defects inside the oxide by 0.07 to 0.21 eV in HfO₂ (four cases, averaging 3.5% of their mean size) and by 0.4 to 0.5 eV in SiO₂ (three, 23%). It moved two in amorphous Al₂O₃ by −0.1 and +0.7 eV, the second of which had rebuilt the small cell's glass, and two at an interface by up to 0.06 eV. A harder search, from other random starts, agreed within 0.02 eV in 22 of 23 sampled cases, and lowered one O vacancy in a glass by 1.4 eV (23%). Both used only PET-MAD. Further starts from another learned potential lowered 5 of 50 cases by over 0.1 eV, by a median of 0.4 eV (19%) and up to 4.8, and the method says whether this case had those. No search annealed, so a lower form can still be missed, above all in a glass.", "notes": ["With a free spin HSE06 makes a false magnet of this electrode (0.26 μB on its average atom), so its values here have no spin.", "In LAK the spins of far atoms differ from the clean stack's, which adds noise to that energy."], "conventions": "A formation energy exchanges atoms with hcp Y and hcp Hf. A solid element has its r²SCAN structure and no spin, and a hybrid's energy for a metal is a doubtful zero. Edges and peaks count from the Fermi level, and the near atoms' places from the defect, with z rising through the oxide from interface 1 to 2. The barrier runs from the Fermi level to the oxide's conduction edge. The bands' shift fades towards a far electrode because the two are shorted. The barrier's shift follows that of the bands back to the nearer interface, and a positive one raises the electrode's effective work function. A peak is one in the density of Kohn–Sham states on the oxide's atoms near the defect, between −5 and +2.8 eV, and isn't a charge transition level. An orbital of both spins that lay wholly on those atoms would count as two states.", "the_site_in_the_clean_stack_in_r²SCAN": [{"atom": "Hf108", "bonds_angstrom": ["O 2.03", "O 2.09", "O 2.13", "O 2.14", "O 2.15", "Ru 3.05", "Ru 3.22", "Ru 3.57"], "bader_charge": 2.55}], "formation_energy_eV": {"HSE06": -0.29, "LAK": -0.14, "r²SCAN": -0.31, "PBEsol": -0.39}, "electron_barrier_of_the_clean_interface_eV": {"HSE06": 2.34, "LAK": 1.93, "r²SCAN": 1.87, "PBEsol": 1.6}, "shift_of_that_barrier_eV": {"HSE06": 0.28, "LAK": 0.25, "r²SCAN": 0.25, "PBEsol": 0.23}, "agreement_of_the_functionals": {"formation_energy": "the same sign in all, with a spread of 0.25 eV, or 88% of its mean size", "shift_of_the_barrier": "the same sign in all, with a spread of 0.05 eV, or 20% of its mean size"}, "relaxed_structure": {"r²SCAN": {"bonds_angstrom": {"Y205": {"O155": 2.16, "O141": 2.26, "O132": 2.29, "O152": 2.3, "O168": 2.31, "Ru61": 3.12, "Ru62": 3.16, "Ru65": 3.56}}, "new_bonds_between_host_atoms_angstrom": {"Ru64–O114": 2.36}, "largest_move_of_a_host_atom_angstrom": {"within 5 Å": 0.3, "beyond": 0.12}, "near_atoms_angstrom": {"Y205": [0.0, 0.0, 0.0], "O155": [-0.39, 2.06, 0.53], "O141": [1.06, -1.88, 0.68], "O132": [2.15, -0.08, -0.8], "O152": [-0.04, 0.02, 2.3], "O168": [-2.01, -0.98, 0.58], "Ru61": [0.44, 1.23, -2.83], "Ru62": [-0.38, -1.47, -2.77], "Hf150": [-2.02, -0.69, 2.64], "Hf93": [-0.14, 2.23, 2.64], "O104": [2.75, -0.47, 2.18], "Ru65": [-2.2, 0.5, -2.75], "Hf98": [3.28, -1.31, 0.37], "O114": [-2.75, 1.97, -1.14], "Ru73": [2.23, -0.73, -2.76], "Hf146": [1.3, -2.03, 2.77], "O158": [-2.26, 1.32, 2.78]}}}, "other_minima_without_the_electronic_search": {"r²SCAN": [{"eV_higher": 0.21, "bonded_to": "five O and two Ru"}, {"eV_higher": 0.54, "bonded_to": "five O and two Ru"}]}, "electrons": {"HSE06": {"oxide_edges_nearest_the_defect_in_the_clean_stack_eV": {"valence": -3.2, "conduction": 2.35}, "those_edges_as_the_layer_of_defects_shifts_them_eV": {"valence": -3.02, "conduction": 2.53}, "peaks_that_it_adds_in_that_gap": "none found", "bader_electrons_gained_by_the_electrode": -0.34, "bader_charges": {"Y205": 2.19, "O155": -1.39, "O141": -1.39, "O132": -1.26, "O152": -1.4, "O168": -1.41, "Ru61": -0.1}, "their_changes_from_the_clean_stack": {"O155": -0.01, "O141": 0.0, "O132": 0.03, "O152": -0.02, "O168": 0.0, "Ru61": -0.04}, "shift_of_the_oxide's_bands_eV_by_distance_from_that_interface": {"5 Å": 0.17, "8 Å": 0.18, "10 Å": 0.14, "13 Å": 0.1, "15 Å": 0.04}}, "LAK": {"oxide_edges_nearest_the_defect_in_the_clean_stack_eV": {"valence": -2.64, "conduction": 1.94}, "those_edges_as_the_layer_of_defects_shifts_them_eV": {"valence": -2.48, "conduction": 2.1}, "peaks_that_it_adds_in_that_gap": "none found", "bader_electrons_gained_by_the_electrode": -0.34, "bader_charges": {"Y205": 2.19, "O155": -1.39, "O141": -1.39, "O132": -1.27, "O152": -1.39, "O168": -1.41, "Ru61": -0.1}, "their_changes_from_the_clean_stack": {"O155": -0.01, "O141": 0.0, "O132": 0.02, "O152": -0.01, "O168": 0.0, "Ru61": -0.04}, "spin_on_the_near_atoms_muB": 0.38, "shift_of_the_oxide's_bands_eV_by_distance_from_that_interface": {"5 Å": 0.15, "8 Å": 0.17, "10 Å": 0.13, "13 Å": 0.09, "15 Å": 0.04}}, "r²SCAN": {"oxide_edges_nearest_the_defect_in_the_clean_stack_eV": {"valence": -2.56, "conduction": 1.88}, "those_edges_as_the_layer_of_defects_shifts_them_eV": {"valence": -2.41, "conduction": 2.04}, "peaks_that_it_adds_in_that_gap": "none found", "bader_electrons_gained_by_the_electrode": -0.32, "bader_charges": {"Y205": 2.17, "O155": -1.36, "O141": -1.37, "O132": -1.24, "O152": -1.37, "O168": -1.39, "Ru61": -0.1}, "their_changes_from_the_clean_stack": {"O155": -0.01, "O141": 0.0, "O132": 0.02, "O152": -0.02, "O168": 0.0, "Ru61": -0.05}, "spin_on_the_near_atoms_muB": 0.0, "shift_of_the_oxide's_bands_eV_by_distance_from_that_interface": {"5 Å": 0.15, "8 Å": 0.17, "10 Å": 0.13, "13 Å": 0.09, "15 Å": 0.04}}, "PBEsol": {"oxide_edges_nearest_the_defect_in_the_clean_stack_eV": {"valence": -2.28, "conduction": 1.61}, "those_edges_as_the_layer_of_defects_shifts_them_eV": {"valence": -2.13, "conduction": 1.76}, "peaks_that_it_adds_in_that_gap": "none found", "bader_electrons_gained_by_the_electrode": -0.29, "bader_charges": {"Y205": 2.08, "O155": -1.3, "O141": -1.31, "O132": -1.17, "O152": -1.31, "O168": -1.33, "Ru61": -0.1}, "their_changes_from_the_clean_stack": {"O155": -0.01, "O141": 0.0, "O132": 0.03, "O152": -0.02, "O168": -0.01, "Ru61": -0.05}, "spin_on_the_near_atoms_muB": 0.0, "shift_of_the_oxide's_bands_eV_by_distance_from_that_interface": {"5 Å": 0.14, "8 Å": 0.15, "10 Å": 0.12, "13 Å": 0.08, "15 Å": 0.04}}}, "run_times": ["search of the defect's forms with the learned potential PET-MAD (204 atoms): 114 s on 16 vCPUs (AMD EPYC).", "relaxation with r²SCAN, 6 runs (204 atoms): 102 to 895 s each on 16 vCPUs (AMD EPYC, AMD EPYC 9755, Intel Xeon, Intel Xeon 6975P-C, Intel Xeon Platinum 8488C).", "single point with r²SCAN, 4 runs (204 atoms): 419 to 1,721 s each on 16 vCPUs (AMD EPYC, AMD EPYC 9755).", "relaxations with a learned potential, and not DFT (204 atoms): 7 s on one shared H100.", "single point with HSE06, 2 runs (204 atoms): 66 to 1,235 s each on one H200.", "single point with HSE06 (204 atoms): 2,145 s on 32 vCPUs (Intel Xeon).", "single point with LAK, 2 runs (204 atoms): 4,329 to 6,884 s each on 16 vCPUs (AMD EPYC, Intel Xeon 6975P-C).", "single point with PBEsol, 2 runs (204 atoms): 479 to 1,148 s each on 16 vCPUs (AMD EPYC, Intel Xeon Platinum 8488C)."]}